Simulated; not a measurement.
{"formula": "Ho2Cu2O5", "space_group": "Pna2_1", "property": "magnetic ground state among collinear orders", "method": {"name": "r²SCAN", "program": "our DFT code", "known_error": "On insulators without a U in our tests, it told rightly whether a magnet has a net moment or is an antiferromagnet in 124 of 135, missed measured ordered moments by 0.4 μB on average, and gave an order to 9 of 22 that really have none. Its competing phases and elements may have used any of our builds. Put on one zero, their energies agreed within 0.13 meV per atom in nine of ten, but about one magnetic run in fifty ended in another state."}, "notes": ["The moments are spins alone, and a site's is that within a sphere whose radius is about 0.4 of its atom's shortest bond.", "A label such as Cu1 counts that element's sites, in the structure's order.", "Ho is calculated as trivalent, with its 4f electrons held in the core, so their moment and levels are left out. Its PAW file is pslibrary's, regenerated with an added f projector that was set by agreement with VASP."], "caution": "Some of these results are doubtful; see the notes after them.", "values": {"magnetic_order_without_4f_moments": "antiferromagnetic", "kind_of_order_is_decided_in_this_method": true, "net_moment_without_4f_moments_μB_per_formula_unit": 0.0, "site_moments_without_4f_moments_μB": {"Cu1": [0.64, -0.64], "Cu2": [0.64, -0.64], "O1": [0.16, -0.16], "O2": [0.08, -0.08], "O3": [0.18, -0.18], "O4": [0.08, -0.08], "O5": [0.16, -0.16]}, "list_of_orders": [{"order": "the ground state's order (spins opposed in none of the Cu1–Cu2 pairs at 2.83 Å, none of the Cu1–Cu1 pairs at 3.47 Å, none at 5.42 Å and all of the Cu1–Cu2 pairs at 5.71 Å)", "energy_meV_per_magnetic_atom": -0.7}, {"order": "parallel spins", "energy_meV_per_magnetic_atom": 0}, {"order": "spins opposed in none of the Cu1–Cu2 pairs at 2.83 Å, all of the Cu1–Cu1 pairs at 3.47 Å, none at 5.42 Å and half of the Cu1–Cu2 pairs at 5.71 Å", "energy_meV_per_magnetic_atom": 1.3}, {"order": "spins opposed in all of the Cu1–Cu2 pairs at 2.83 Å, none of the Cu1–Cu1 pairs at 3.47 Å, all at 5.42 Å and all of the Cu1–Cu2 pairs at 5.71 Å", "energy_meV_per_magnetic_atom": 8.1}]}, "structure": {"cell": {"a": 10.765, "b": 3.472, "c": 12.404}, "sites": [["Ho", "4a", 0.043, 0.2193, 0], ["Ho", "4a", 0.2073, 0.218, 0.3286], ["Cu", "4a", 0.0114, 0.3419, 0.7166], ["Cu", "4a", 0.2379, 0.1537, 0.6127], ["O", "4a", 0.0721, 0.2785, 0.5666], ["O", "4a", 0.0755, 0.7244, 0.3555], ["O", "4a", 0.1248, 0.3392, 0.1644], ["O", "4a", 0.1749, 0.7221, 0.974], ["O", "4a", 0.1771, 0.2152, 0.7632]], "relaxed_in": "r²SCAN", "starting_structure": "a measured one from the Crystallography Open Database"}, "ground_state": {"method": "r²SCAN", "program": "our DFT code", "energy_above_hull_meV_per_atom": 31}, "notes_on_the_results": {"notes": ["By their coarse meshes of k-points, the list's energies can be several meV off.", "Spins are parallel out to 5.42 Å, and opposed in all of the Cu1–Cu2 pairs at 5.71 Å and in all at 5.86 Å. The spins form (001) layers 1.3 to 4.9 Å apart, two up and two down.", "This is the lowest state found from 50 collinear starts. The list's distances and energies, per Cu, are from rougher runs with fewer k-points, on the structure relaxed from parallel spins. With the full k-points, and relaxed only where that promised a gain, this state lies 0.7 meV per Cu below parallel spins. Relaxing this order promised next to no gain, so its structure is the one to which the parallel start relaxed. The list leaves out further states, from +3.9 up.", "Without a U, the gap in r²SCAN of a compound with moments on an open d shell can be several times too narrow."]}}